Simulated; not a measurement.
{"formula": "Sc14HfIn", "space_group": "P4/mmm", "property": "magnetic ground state among collinear orders", "method": {"name": "r²SCAN", "program": "dft", "known_error": "On metals with no moment on V to Ni or in an f shell in our tests, it told rightly whether a magnet has a net moment or is an antiferromagnet in 4 of 7, gave moments to 7 of 18 that have no magnetic order, and made weak magnets' moments several times too large. Its competing phases and elements may have used any of our builds. Put on one zero, their energies agreed within 0.13 meV per atom in nine of ten, but about one magnetic run in fifty ended in another state."}, "notes": ["The moments are spins alone, and a site's is that within a sphere whose radius is about 0.4 of its atom's shortest bond.", "A label such as Sc1 counts that element's sites, in the structure's order.", "The values with spin–orbit coupling rest on a further run, with no atom moved and the spins started along c. All the others leave it out.", "r²SCAN can give a metal moments that are too large, or that the real one lacks, and can choose the wrong order."], "caution": "Some of these results are doubtful; see the notes after them.", "structure": {"cell": {"a": 6.499, "c": 9.269}, "sites": [["Sc", "1a", 0, 0, 0], ["Sc", "1c", 0.5, 0.5, 0], ["Sc", "2e", 0, 0.5, 0.5], ["Sc", "2f", 0, 0.5, 0], ["Sc", "8r", 0.2451, 0.2451, 0.2557], ["Hf", "1b", 0, 0, 0.5], ["In", "1d", 0.5, 0.5, 0.5]], "relaxed_in": "r²SCAN", "starting_structure": "a calculated one from the Alexandria database"}, "values": {"magnetic_order": "antiferromagnetic", "kind_of_order_is_decided_in_this_method": true, "net_moment_μB_per_formula_unit": 0.0, "site_moments_μB": {"Sc1": [0.75, -0.75], "Sc5": [0.2, -0.2], "Hf": [0.06, -0.06]}, "with_spin_orbit": {"sizes_of_spin_moments_μB": {"Sc": {"from": 0.0, "to": 0.75}}}, "without_it_on_the_same_k_points": {"sizes_of_spin_moments_μB": {"Sc": {"from": 0.0, "to": 0.75}}}, "list_of_orders": [{"order": "the ground state's order (spins opposed in all of the Sc5–Sc5 pairs at 3.34 Å and none at 4.46 Å)", "energy_meV_per_magnetic_atom": -14.6}, {"order": "spins opposed in all of the Sc5–Sc5 pairs at 3.34 Å and all at 4.46 Å", "energy_meV_per_magnetic_atom": -13.9}, {"order": "spins opposed in none of the Sc5–Sc5 pairs at 3.34 Å and all at 4.46 Å (0.3 to 0.8 μB on Sc)", "energy_meV_per_magnetic_atom": -9.9}, {"order": "parallel spins (0.3 to 0.8 μB on Sc)", "energy_meV_per_magnetic_atom": 0}]}, "ground_state": {"method": "r²SCAN", "program": "dft", "energy_above_hull_meV_per_atom": 92}, "notes_on_the_results": {"notes": ["By their coarse meshes of k-points, the list's energies can be several meV off.", "Spins are opposed in all of the Sc1–Sc1 pairs at 6.50 Å and in none at 9.19 Å. The spins form alternating (110) layers, 4.6 Å apart.", "This is the lowest state found from eight collinear starts. The list's distances and energies, per magnetic atom, are from rougher runs with fewer k-points, on the structure relaxed from parallel spins. With the two compared states relaxed and with the full k-points, this state lies 26 meV per magnetic atom below parallel spins. The list leaves out the state without moments, which lies at +188. The atoms that count as magnetic here are 7% of the Sc."]}}